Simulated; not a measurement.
{"formula": "WO3", "space_group": "Im-3", "property": "dielectric response", "method": {"name": "r²SCAN perturbation theory, at 0 K", "program": "dft", "known_error": "In our tests against measurements, in r²SCAN, electronic permittivities over 5, in transition metals' compounds, were typically 16% too high (12 crystals)."}, "notes": ["In our tests on crystals that have gaps under 1.5 eV and no Pb or Bi, the electronic permittivity was up to 40% off.", "The indices and the reflectance, at normal incidence, hold well below the gap and above the vibrations, and the polarisability is by Clausius and Mossotti's relation.", "Tensors have x along a and y in the plane of a and b, and a Born tensor is that of the atom at its site's listed position, with a row for each direction of the field.", "The listed frequencies are harmonic, at Γ and transverse, with each degenerate set given once, and a negative one is imaginary. Stability away from Γ wasn't calculated.", "The values leave out spin–orbit coupling.", "The remaining notes are on the crystal's structure and ground state.", "The gap in r²SCAN is typically 20 to 30% too narrow, by our tests.", "With spin–orbit coupling a gap in r²SCAN is usually too narrow, so it needn't be nearer the real one than the gap without."], "caution": "Some of these results are doubtful; see the notes after them.", "values": {"static_permittivity": null, "electronic_permittivity": 7.99, "ionic_permittivity": null, "refractive_index": 2.83, "principal_refractive_indices": [2.827, 2.827, 2.827], "birefringence": 0.0, "reflectance_below_the_gap": 0.228, "electronic_polarisability_Å3_per_formula_unit": 8.73, "static_permittivity_tensor": null, "electronic_permittivity_tensor": [[7.99, 0, 0], [0, 7.99, 0], [0, 0, 7.99]], "born_charges_e": [{"site": "W", "mean": 12.39, "tensor": [[12.39, 1.35, -1.19], [-1.19, 12.39, 1.35], [1.35, -1.19, 12.39]]}, {"site": "O", "mean": -4.13, "tensor": [[-9.11, 0, 0], [0, -1.64, -0.13], [0, 0.15, -1.64]]}], "infrared_active_frequencies_cm-1": [-285, 196, 239, 280, 387, 393, 568], "permittivity_that_each_adds": null, "other_optical_frequencies_cm-1": [-132, -131, 103, 203, 330, 360, 453, 462, 464, 471, 605, 1025], "highest_polar_longitudinal_frequency_cm-1": 913}, "measured": ["Measured on WO3 (P21/c): electronic permittivity 5 (300 K).", "Measured on WO3 (P21/c): refractive index 2.5 (single crystal, 298 K, mean of principal indices, modified Chaulnes method).", "Measured on WO3 (P21/c): refractive index 2.3.", "Measured on WO3 (P21/c): size of the birefringence 0.42 (single crystal, 298 K, maximum birefringence, modified Chaulnes method)."], "structure": {"cell": {"a": 7.476}, "sites": [["W", "8c", 0.25, 0.25, 0.25], ["O", "24g", 0, 0.2159, 0.2802]], "relaxed_in": "r²SCAN", "starting_structure": "a calculated one from the Materials Project"}, "ground_state": {"method": "r²SCAN", "program": "dft", "energy_above_hull_meV_per_atom": 41, "magnetic_order": "none"}, "notes_on_the_results": {"notes": ["The least direct gap is only 1.29 eV in r²SCAN, whose gaps are usually too narrow, so the electronic permittivity and the figures that grow with it may be too large. In our tests r²SCAN's ε∞ was 7% above measurement in GaAs, but 29% in Cu₂O, whose band edge has d states.", "The static permittivity is too unsure to count as a result. A vibration at Γ is imaginary, at 285i cm⁻¹, so in r²SCAN the crystal would distort, unless zero-point motion or heat holds it. The ions' response holds only at a minimum. Moving the atoms along the vibration at 285i cm⁻¹ would lower the space group to Imm2 or R3, or further, depending on how its components are combined. From the electrons and the real vibrations alone, the static permittivity would be 15.0. That leaves out a polar vibration that came out imaginary or at zero, so a real crystal's value may be far higher for a field along that vibration's dipole.", "The lowest optical vibration's kinetic energy is 76% O and 24% W, and the highest one's 100% O.", "The structure's symmetry forbids piezoelectricity.", "The remaining notes are on the crystal's structure and ground state.", "The crystal lies 41 meV per atom above another structure of this formula, a measured one (COD 2106293) in space group P-1."]}, "run_times": {"this_property": ["r²SCAN DFPT Γ-point phonons, permittivity and Born charges with their ground state (16 atoms, 5×5×5 k-mesh, further k-points of its own for the field's response): 45 s on 16 vCPUs (AMD EPYC)."]}}